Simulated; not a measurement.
{"formula": "Ce3O3S2", "space_group": "Pnma", "property": "orbital make-up of the electronic states", "method": {"name": "r²SCAN, with Löwdin's projections of the states", "program": "our DFT code", "known_error": "In our tests on 61 crystals, our DFT code and VASP agreed within 0.05 eV on a centre and 1 point on a share nine times in ten, but another choice of orbitals often changes a share by 10 to 60% of itself, and typically moves a centre by 0.1 eV, or by 0.3 for an early metal's d and 0.7 for a metal's p."}, "notes": ["Our DFT code projects the states on free atoms' orbitals, made orthogonal by Löwdin's method, and our own script averages over energy, so counts and shares are approximate.", "A shell's centre is the mean energy of the middle 80% of its filled states, over all its element's atoms, and its marks are the means around their 10% and 90% points. Its count includes its share of the bonds, so a formally empty shell has one too.", "What a shell has below the lowest energy that is counted, as in the 2s bands of N, O and F, is left out, so its count can be short.", "Energies are from the Fermi level, and states are counted down to −12 eV. A shell may have gaps between its marks, so its centre is a mean and needn't be a level. Weight in a distant band can pull a mark far out, and the centre too.", "Densities of states are of both spins, and are converged to about 5%, except beside narrow peaks and in dips. Those at the Fermi level are averaged over about 0.1 eV, so beside a steep edge they take in its tail.", "Most metals' empty p shells aren't projected on, so their neighbours' counts and shares take in part of that weight.", "The d shell of Ce is wide enough to take in part of the neighbours' states, so its weight in the filled states and at the Fermi level can be too high.", "These states are calculated without spin–orbit coupling, which would split Ce 4f.", "The remaining notes are on the crystal's structure and ground state.", "r²SCAN leaves the 4f electron of trivalent Ce at the Fermi level, which can make an insulator a metal. A partly filled 4f shell has several states in r²SCAN, and a calculation can end in one that is up to 0.1 eV per atom above the lowest.", "Without a U, r²SCAN can turn an insulating oxide or halide with moments into a metal.", "r²SCAN can give a metal moments that are too large, or that the real one lacks, and can choose the wrong order."], "structure": {"cell": {"a": 6.868, "b": 3.985, "c": 21.579}, "sites": [["Ce", "4c", 0.2097, 0.25, 0.1876], ["Ce", "4c", 0.2119, 0.25, 0.867], ["Ce", "4c", 0.2789, 0.25, 0.5263], ["O", "4c", 0.1269, 0.25, 0.9747], ["O", "4c", 0.3583, 0.25, 0.6272], ["O", "4c", 0.385, 0.25, 0.3387], ["S", "4c", 0.495, 0.25, 0.078], ["S", "4c", 0.4927, 0.25, 0.7701]], "relaxed_in": "r²SCAN", "starting_structure": "a calculated one from the Materials Project"}, "values": {"filled_shells": {"Ce 5d": {"electrons_per_atom": 1.4, "centre_eV": -4.29, "lower_mark_eV": -5.3, "upper_mark_eV": -2.6}, "Ce 4f": {"electrons_per_atom": 1.1, "centre_eV": -1.09, "lower_mark_eV": -4.1, "upper_mark_eV": 0.0}, "O 2p": {"electrons_per_atom": 4.7, "centre_eV": -4.23, "lower_mark_eV": -5.2, "upper_mark_eV": -2.8}, "S 3p": {"electrons_per_atom": 4.6, "centre_eV": -2.88, "lower_mark_eV": -4.4, "upper_mark_eV": -2.0}}, "states_at_the_fermi_level_per_eV_per_atom": 0.9, "mean_states_per_eV_per_atom_in_ranges_from_the_fermi_level": {"−1.5 to 0 eV": 0.17, "−0.3 to 0 eV": 0.83, "0 to 0.3 eV": 0.42, "0 to 1.5 eV": 2.22}, "shares_at_the_fermi_level_percent": {"Ce 4f": 97, "Ce 5d": 1, "S 3p": 1, "O 2p": 1}, "states_at_the_fermi_level_per_eV_per_atom_of_its_element": {"Ce 5d": 0.03, "Ce 4f": 2.31, "O 2p": 0.019, "S 3p": 0.038}}, "ground_state": {"method": "r²SCAN", "program": "our DFT code", "energy_above_hull_meV_per_atom": 0, "magnetic_order": "ferromagnetic"}, "notes_on_the_results": {"notes": ["Within 1.5 eV of the Fermi level the density of states, per eV and atom and averaged over about 0.1 eV, is highest (4.73) at the upper end of that range. Unaveraged, it is under 0.002, as in a gap or a very light band, from about −1.47 to −0.17 eV."]}, "run_times": {"this_property": ["Our DFT code, r²SCAN single point with density of states, with its SCF unconverged (32 atoms, 135 k-points, 510-point k-mesh for the density of states, spin-polarised): 7.2 min on 16 vCPUs (AMD EPYC).", "Our DFT code, r²SCAN single point with density of states (32 atoms, 135 k-points, 510-point k-mesh for the density of states, spin-polarised): 17 min on 32 vCPUs (AMD EPYC).", "Together these used 11 vCPU-hours."]}}